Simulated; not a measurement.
{"film": "amorphous In–Ga oxide (In:Ga = 1:1)", "defect": "one added H", "method": "Plane-wave PAW DFT in VASP 6.6.1, with the potentials In_d, Ga_d_GW, Zn, O and H, at 450 eV, in a periodic amorphous cell of about 72 metal atoms, made self-consistent at the one k-point (¼, ¼, ¼). Each run begins with a rough one in PBEsol, which in a charged cell gives a BRMIX warning, as it starts from neutral atoms. Every run is a single point at a structure that r²SCAN relaxed in our DFT code, in a cell that a learned potential had quenched. A defect's structure is a minimum from a search about one site. It needn't be the lowest there, nor its charge the stable one. The cell has one defect for about 100 O, and a uniform background cancels any charge. Its O are matched to the perfect film's by the least movement, which also names any vacant site, and a distance from the defect is from the nearest of that site and its H. r²SCAN and LAK are meta-GGAs, and HSE06 is a screened hybrid. A quadrupole coupling, as NMR sees it, is C_Q = eQV_zz/h, where V_zz is the largest principal value in size of the electric field gradient at the nucleus, with the atoms at rest and no spin. η is that tensor's asymmetry, from 0 to 1, and near 1 the sign of C_Q means little. Q is 2.85783 for ²H, −25.58 for ¹⁷O, 772 for ¹¹⁵In, 107 for ⁷¹Ga and 122 for ⁶⁷Zn, in mb (Pyykkö, Mol. Phys. 116, 1328, 2018), the last good to 8%. The cores are frozen, so their polarisation is left out. The atoms described are any H, any hydroxyl's O, the nearest metal to any H on metal and, where electrons are trapped, the nearby metal or pair of metals whose spheres gain most s electrons in r²SCAN. Beside an H, those must also match the metals that hold the electrons in our DFT code. If that leaves no O or no metal, the most changed one is added, which is that within 4 Å whose 1s level the defect moves most, up or down. In, Ga and Zn count as bonded to O within 2.65, 2.35 and 2.5 Å, and to H within 2.45, 2.2 and 2.25, and H to O within 1.3.", "film's_making": "The film is modelled by 8 cubic, periodic and stoichiometric cells of 180 atoms, with no surface and no hydrogen of their own. A learned potential cooled each from a melt, at 10 K/ps from 1,900 to 700 K, at no pressure. r²SCAN relaxed the cells to zero pressure, though a cube keeps a shear stress of about 1 GPa, and aged them: it put a vacancy (neutral, and +2) or a proton at each O, or a hydride beside each metal atom, relaxed, undid that and relaxed again, and kept any form that was over 0.04 eV lower with no O–O or metal–metal bond. A wider search can still find lower ones. A sputtered or ALD film isn't made so, and its structure may differ.", "known_errors": "Against PySCF's r²SCAN with all electrons in 11 small molecules, the gradients at In, Ga and Zn were on average 10 to 12% too small with the usual potentials, and 2 to 4% with semicore ones, which free the next s and p shells. With either they were about 4% too small at O, and 3% too large at H. In four cells of amorphous InGaZnO₄, semicore potentials raised In's by 10%, Ga's by 9% and Zn's by 4%. No value here is corrected for that. In five defects' cells with the usual potentials, a cutoff of 600 eV or four k-points moved an element's in r²SCAN by under 1% on average. No larger cell was tried, and no second code has repeated a film.", "lab_check": "Against seven measured couplings of Zn, Ga and O in crystalline oxides and hydroxides, r²SCAN's median miss was 20%, which misses our bar of 15%, LAK's 20% and HSE06's 18%. r²SCAN's were 20 to 26% too small at three Ga, 43% at the one Zn, and up to 17% too large at three O. With semicore potentials, which we tried afterwards, its median miss was 18%. We found none at In or H, or in a film.", "series": "Quadrupole couplings: added H atoms in amorphous In–Ga oxide (In:Ga = 1:1)", "cell": {"name": "cell 8, site 73", "atoms_with_no_defect": "In36 Ga36 O108", "side_Å": 13.16, "film's_density_g/cm³": 6.02}, "charge": "−1", "hydrogen_is": "a hydroxyl", "atoms_within_4_Å_of_the_defect_or_described_below,_by_their_numbers_in_this_cell,_xyz_in_Å": "H 180: 0.00 0.00 0.00; O 177: 0.52 -0.10 -0.82; O 73: -0.72 -1.41 1.04; Ga 46: 2.39 0.26 -0.23; In 16: 0.58 -2.36 -0.44; O 122: 1.80 0.91 1.43; In 35: -1.68 1.98 0.12; O 97: -2.60 0.29 -0.98; O 96: 2.60 -1.56 -0.31; Ga 45: 0.76 1.57 -2.51; O 98: -0.96 2.20 -1.93; In 12: -2.70 -1.77 0.33; Ga 62: -0.27 -1.70 2.77; O 84: 2.38 1.61 -1.58; In 27: 0.86 2.86 1.35; O 92: -0.11 0.13 -3.34; Ga 47: -1.86 0.59 -2.82; O 162: -1.64 -2.74 -1.28; Ga 64: 2.04 0.10 3.08; O 167: 1.59 -1.67 3.06", "about_this_form": ["Its H is bonded as at charge +1, and metals nearby trap the two further electrons. Except in Ga-rich films with no In, such forms nearly always lie over their site's form at +1 in HSE06, even with the Fermi level at the conduction edge.", "The film doesn't go back once this defect is undone, so its changes include a lasting rearrangement."], "nuclei": [{"nucleus": "²H of atom 180", "is": "a hydroxyl's H", "neighbours_(and_how_many_O_each_metal_has)": "nearest O at 0.971 and 1.90 Å; its O has Ga at 1.99 Å (5 O), In at 2.29 Å (6 O)", "C_Q_MHz": {"r²SCAN": 0.274, "LAK": 0.274, "HSE06": 0.277}, "η": {"r²SCAN": 0.02, "LAK": 0.02, "HSE06": 0.02}}, {"nucleus": "¹⁷O of atom 177", "is": "a hydroxyl's O", "neighbours_(and_how_many_O_each_metal_has)": "Ga at 1.99 Å (5 O), In at 2.29 Å (6 O); H at 0.971 Å", "from_the_defect_Å": 0.97, "in_the_perfect_film": "In at 2.06 Å (5 O), In at 2.11 Å (5 O), In at 2.14 Å (6 O)", "moved_from_there_Å": 3.55, "in_the_perfect_film_in_r²SCAN": {"C_Q_MHz": 6.02, "η": 0.42}, "C_Q_MHz": {"r²SCAN": -5.65, "LAK": -5.99, "HSE06": -5.64}, "η": {"r²SCAN": 0.46, "LAK": 0.42, "HSE06": 0.47}}, {"nucleus": "¹¹⁵In of atom 35", "is": "a metal with a share of the trapped electrons", "neighbours": "O at 2.11, 2.18, 2.22 and 2.32 Å; nearest metal In at 2.96 Å", "from_the_defect_Å": 2.6, "in_the_perfect_film": "O at 2.06, 2.07, 2.11, 2.13 and 2.20 Å; nearest metal Ga at 3.14 Å", "moved_from_there_Å": 0.32, "s_electrons_gained_in_r²SCAN": 0.12, "in_the_perfect_film_in_r²SCAN": {"C_Q_MHz": -151, "η": 0.93}, "C_Q_MHz": {"r²SCAN": -136, "LAK": -154, "HSE06": -149}, "η": {"r²SCAN": 0.96, "LAK": 0.81, "HSE06": 0.92}}, {"nucleus": "¹¹⁵In of atom 27", "is": "a metal with a share of the trapped electrons", "neighbours": "O at 2.15, 2.17, 2.18 and 2.23 Å; nearest metal In at 2.96 Å", "from_the_defect_Å": 3.28, "in_the_perfect_film": "O at 2.11, 2.11, 2.13, 2.14 and 2.21 Å; nearest metal Ga at 3.31 Å", "moved_from_there_Å": 0.14, "s_electrons_gained_in_r²SCAN": 0.09, "in_the_perfect_film_in_r²SCAN": {"C_Q_MHz": 118, "η": 0.51}, "C_Q_MHz": {"r²SCAN": 184, "LAK": 187, "HSE06": 193}, "η": {"r²SCAN": 0.28, "LAK": 0.33, "HSE06": 0.27}}], "other_atoms_within_4_Å": {"columns": "the atom (and its neighbours), its distance from the defect in Å, C_Q in MHz in the perfect film in r²SCAN, the same here in r²SCAN, LAK and HSE06, and η here in r²SCAN", "rows": ["O 73 (In2Ga) 1.90 4.51 3.67 3.45 3.84 0.94", "Ga 46 (5 O, was 4 O) 2.42 -18.9 -13.8 -13.9 -14.4 0.32", "In 16 (6 O, was 5 O) 2.47 -260 -180 -178 -187 0.94", "O 122 (InGa2) 2.47 5.22 4.51 4.28 4.64 0.37", "O 97 (In3Ga) 2.79 1.46 2.51 2.30 2.69 0.33", "O 96 (InGa2) 3.04 5.82 4.61 4.20 4.88 0.15", "Ga 45 (4 O) 3.05 19.2 19.4 19.4 20.1 0.70", "O 98 (InGa3, was InGa2) 3.08 -2.90 1.62 1.53 1.68 0.24", "In 12 (6 O) 3.24 283 299 296 313 0.23", "Ga 62 (4 O) 3.26 -16.0 -18.1 -18.3 -18.9 0.62", "O 84 (Ga3) 3.28 5.71 4.90 4.49 5.19 0.26", "O 92 (InGa2) 3.34 4.47 6.42 6.07 6.60 0.28", "Ga 47 (5 O) 3.43 10.1 7.6 7.7 7.8 0.88", "O 162 (In3Ga) 3.44 -2.30 -2.23 -2.16 -2.30 0.43", "Ga 64 (4 O) 3.70 17.4 16.4 16.2 17.1 0.83", "O 167 (InGa2) 3.84 4.05 3.86 3.59 4.03 0.29"]}, "run_times": ["r²SCAN ground state, with core levels and field gradients, in VASP, 2 runs (180 to 181 atoms): 702 to 1,131 s each on 16 vCPUs (AMD EPYC, Intel Xeon).", "LAK ground state, with core levels and field gradients, in VASP (181 atoms): 1,147 s on 16 vCPUs (Intel Xeon).", "HSE06 ground state, with core levels and field gradients, in VASP (181 atoms): 3,994 s on 16 vCPUs (AMD EPYC)."]}